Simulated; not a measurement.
{"formula": "Na2MnCr2Se6", "space_group": "C2/m", "property": "lattice thermal conductivity", "of": {"temperature_K": 600}, "method": {"name": "the phonons' Boltzmann equation with three-phonon, four-phonon and isotope scattering but none by spins, and wave-like tunnelling between branches, on forces from r²SCAN", "program": "The DFT code, phono3py 4.13 and FourPhonon 1.3, with our own scripts for the force constants", "known_error": "In our test of r²SCAN near 300 K on 7 crystals with such strongly damped phonons, it was typically a factor of 1.4 from the measured value, and mostly too low. None of those was a metal or a magnet, or held hydrogen."}, "notes": ["The crystal is taken as perfectly ordered, and any mixing of its elements on one kind of site, as in a solid solution, would usually lower the conductivity, and greatly if their masses differ widely.", "The conductivity is a mean over directions, for the perfect lattice as it is at 0 K, whether or not that survives to this temperature.", "The forces are those of the ferromagnetic state that was calculated, at 0 K. Heat that the spins carry is left out, and so is their scattering of phonons. That scattering would lower the lattice's part, above all where the spins are disordered. In our test at 300 K, MnF₂, MnO and MnTe, and NiO and Fe₂O₃ with a U, came out at 0.7 to 1.4 times their measured conductivities, but Cr₂O₃ at 3.4 times.", "The strongest bonds set the cubic forces' share, which says little of a loosely held atom.", "The carriers' medians are weighted by the heat that each mode carries, and that of the free path needn't be the product of the other two. These medians follow whichever modes still carry the heat, so more scattering can raise them.", "The carriers' speed along a direction is only its part that way, and the figures that name no direction are of the mean.", "Branches are counted from the lowest at each wavevector.", "The phonons' mesh has 810 wavevectors, and a listed mode's share of the heat is that of all its equivalent wavevectors together. The modes nearest Γ also stand for the longer waves that the mesh misses, so their shares, and those of the lowest frequencies, depend on the mesh. The four-phonon rates are sampled at random, so the lifetime and share of a mode that is scattered mostly that way can be far off.", "Tunnelling between branches is in the conductivity, and is left out of the shares of the heat and of the medians.", "An element's sites are numbered in the order in which the structure lists them.", "The heat capacity and the diffusivity too are the vibrations' alone.", "Wavevectors q are in the reciprocal axes of the conventional cell.", "The remaining notes are on the crystal's structure and ground state.", "r²SCAN can choose the wrong magnetic order, or give one to a crystal that really has none."], "caution": "Some of these results are doubtful; see the notes after them.", "structure": {"cell": {"a": 6.389, "b": 11.05, "c": 7.239, "beta": 106.98}, "sites": [["Na", "4g", 0, 0.1656, 0], ["Mn", "2c", 0, 0, 0.5], ["Cr", "4h", 0, 0.3323, 0.5], ["Se", "4i", 0.2633, 0, 0.3011], ["Se", "8j", 0.2307, 0.1645, 0.6985]], "relaxed_in": "r²SCAN", "starting_structure": "a calculated one, made by putting other elements into a structure from the Materials Project or the Crystallography Open Database and relaxing it with the learned potential PET-OMat"}, "values": {"conductivity_W_per_m_K": 1.7, "conductivity_by_axis_W_per_m_K": {"a": 2.4, "b": 2.0, "c": 0.72}, "principal_conductivities_W_per_m_K": [0.54, 2.0, 2.4], "isotopically_pure_conductivity_W_per_m_K": 1.7, "conductivity_in_100_nm_grains_W_per_m_K": 1.5, "conductivity_by_axis_within_one_100_nm_grain_W_per_m_K": {"a": 2.1, "b": 1.8, "c": 0.65}, "frequency_below_which_heat_is_carried_in_100_nm_grains_cm-1": {"50%": 69, "90%": 149}, "percent_of_heat_by_the_lowest_three_branches_in_100_nm_grains": 64, "lattice_thermal_diffusivity_mm2_per_s": 0.9, "isochoric_heat_capacity_MJ_per_m3_K": 1.84, "heat_carriers": {"median_free_path_nm": 7.6, "median_speed_km_per_s": 2.3, "median_lifetime_ps": 3.1, "percent_of_heat_capacity_that_carries_half_the_heat": 2.3}, "heat_carriers_along_the_best_direction": {"median_speed_km_per_s": 2.0, "median_lifetime_ps": 3.1, "percent_of_heat_capacity_that_carries_half_the_heat": 1.5}, "heat_carriers_along_the_worst_direction": {"median_speed_km_per_s": 0.86, "median_lifetime_ps": 2.7, "percent_of_heat_capacity_that_carries_half_the_heat": 1.2}, "frequency_below_which_heat_is_carried_cm-1": {"50%": 63, "90%": 139}, "percent_of_heat_by_frequency_cm-1": {"0 to 25": 10, "25 to 50": 22, "50 to 75": 28, "75 to 100": 22, "100 to 125": 7, "125 to 150": 3, "150 to 175": 2, "175 to 200": 1, "200 to 225": 0, "225 to 250": 2, "over 250": 4}, "percent_of_heat_by_branch": {"1": 13, "2": 23, "3": 31, "4": 7, "5": 5, "6": 3, "7 to 33": 17}, "modes_that_carry_the_most_heat": [{"branch": 3, "at": "q = (1/9, 0, 0)", "equivalent_wavevectors": 2, "frequency_cm-1": 27, "speed_km_per_s": 4.7, "lifetime_ps": 23, "percent_of_heat": 2.8}, {"branch": 2, "at": "q = (1/9, 0, −1/9)", "equivalent_wavevectors": 2, "frequency_cm-1": 17, "speed_km_per_s": 2.7, "lifetime_ps": 54, "percent_of_heat": 2.1}, {"branch": 3, "at": "q = (0, 1/5, 0)", "equivalent_wavevectors": 2, "frequency_cm-1": 28, "speed_km_per_s": 4.6, "lifetime_ps": 16, "percent_of_heat": 2.1}, {"branch": 3, "at": "q = (1/9, 1/5, −1/9)", "equivalent_wavevectors": 4, "frequency_cm-1": 40, "speed_km_per_s": 4.4, "lifetime_ps": 7.5, "percent_of_heat": 1.4}, {"branch": 3, "at": "q = (1/9, 2/5, −1/9)", "equivalent_wavevectors": 4, "frequency_cm-1": 61, "speed_km_per_s": 4.2, "lifetime_ps": 7.7, "percent_of_heat": 1.0}, {"branch": 3, "at": "q = (1/9, 1/5, 0)", "equivalent_wavevectors": 4, "frequency_cm-1": 40, "speed_km_per_s": 4.5, "lifetime_ps": 4.9, "percent_of_heat": 1.0}, {"branch": 2, "at": "q = (1/9, 1/5, 0)", "equivalent_wavevectors": 4, "frequency_cm-1": 24, "speed_km_per_s": 2.9, "lifetime_ps": 11, "percent_of_heat": 0.9}, {"branch": 3, "at": "q = (2/9, 0, 0)", "equivalent_wavevectors": 2, "frequency_cm-1": 53, "speed_km_per_s": 4.4, "lifetime_ps": 12, "percent_of_heat": 0.9}], "heat_capacity_weighted_anharmonic_linewidth_percent_of_frequency": 4.4, "that_linewidth_without_four_phonon_scattering_percent": 2.7, "cubic_forces_at_classical_thermal_displacements_percent_of_harmonic": 27, "four_phonon_percent_of_heat_carrying_phonons_scattering": 18, "tunnelling_percent_of_conductivity": 18}, "ground_state": {"method": "r²SCAN", "program": "dft", "energy_above_hull_meV_per_atom": 3, "magnetic_order": "ferromagnetic", "kind_of_order_is_decided_in_this_method": false}, "notes_on_the_results": {"notes": ["The force constants were fitted to the forces in 128 randomly displaced supercells, without the long-range forces of Born charges, which couldn't be calculated.", "The direction of the lowest principal value lies 1° from the normal to a and b.", "The conductivity would be 24% higher without four-phonon scattering, and 1% lower in the relaxation-time approximation.", "Our own correction for the longest sound waves, which phono3py's mesh samples poorly, gives 6% of the conductivity.", "The grains' walls are taken to scatter every phonon. The conductivity in grains includes 0.30 W/(m K) of tunnelling, which was calculated again with the walls' scattering added to the modes' widths. The values by axis within one grain include tunnelling.", "Tunnelling isn't calculated again for the mean values without four-phonon scattering and with one isotope of each element, but is held at 0.30 W/(m K).", "By the fitted force constants, the lowest optical mode at Γ is 97 cm⁻¹, with 75% of its kinetic energy on Se (53% on Se2 and 22% on Se1) and 18% on Cr; and the lowest mode of the waves that double the cell, at q = (0, 0, 1/2), is 31 cm⁻¹, moving the atoms mostly along b, with 74% of its kinetic energy on Se (51% on Se2 and 23% on Se1) and 18% on Cr. Under 40 cm⁻¹ the fit can be off by tens of cm⁻¹, and can hide a weak instability. A mode can be low because its atoms are heavy, so these shares needn't show which atom is held most loosely.", "At 600 K its phonons are strongly damped. Heat then also shifts their frequencies, which is left out, and can change the value by a third or more.", "A separate calculation of its harmonic spectrum, by frozen waves, found no imaginary mode at its own wavevectors.", "The remaining notes are on the crystal's structure and ground state.", "The magnetic order is undecided, since the lowest states are too close to rank with confidence.", "The gap depends on the order: in r²SCAN and on the same k-points, another state, with opposed spins and no net moment, has a gap that is 0.14 eV wider.", "Calculated moments can open a gap as narrow as this crystal's in one that is really a metal, as r²SCAN's do in TaSe₂, though a real gap may also be wider."]}, "run_times": {"this_property": ["Drawing of randomly displaced supercells: 2 s on 4 vCPUs (AMD EPYC).", "r²SCAN single point, 132 runs (spin-polarised): from 21 s (33 atoms, 24 k-points) to 6.3 min (55 atoms, 18 k-points) on 16 vCPUs, summing to 3.2 h.", "PBEsol+U single point, 12 runs (11 atoms, spin-polarised): from 12 s (3×3×3 k-mesh, light settings) to 48 s (36 k-points) on 4 vCPUs (Intel Xeon), summing to 5.0 min.", "PBEsol+U single point (11 atoms, 384 k-points, spin-polarised): 33 s on 16 vCPUs (Intel Xeon).", "PBEsol+U search for the lowest filling of the orbitals, 2 runs (11 atoms, 12 k-points, spin-polarised, light settings): 19 to 24 s each on 4 vCPUs (Intel Xeon).", "PBEsol+U relaxation (11 atoms, 180 k-points, spin-polarised, 6 steps): 49 s on 16 vCPUs (Intel Xeon).", "PBEsol+U single point with band energies, 2 runs (11 atoms, 384 k-points, spin-polarised): 50 s (bands at 272 k-points) and 1.8 min (bands at 62 k-points) on 16 vCPUs (Intel Xeon).", "phono3py and FourPhonon, phonon Boltzmann transport with three-phonon scattering and randomly sampled four-phonon processes, after a fit of force constants to given forces (11 atoms, 810 three-phonon q-points): 5.4 min on 16 vCPUs (AMD EPYC).", "Together these used 55 vCPU-hours."]}}